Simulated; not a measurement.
{"formula": "OsSi2", "space_group": "C2/m", "property": "optical response and colour of a metal", "method": {"name": "r²SCAN", "program": "dft", "known_error": "In our tests on 21 metals, its reflectance near 633 nm missed the measured one by 4 percentage points in the median, but by 19 to 28 in copper, TiN and AuAl₂, and in an earlier test by 38 in VN."}, "notes": ["The spectrum is that of independent particles, without local fields or spin–orbit coupling. The free electrons' damping isn't calculated, but taken as 0.1 eV. The transitions between bands are smeared by 0.1 eV, and their lifetimes, which would smooth peaks and dips, are left out.", "A reflectance is a flat surface's at normal incidence, and the colour is that of its mirror reflection in daylight. They and ε are means over polarisations. The film is free-standing and has that mean ε, and the sunlight is AM1.5G. The sphere is far smaller than the wavelength, and a value for a range is a mean over photon energy.", "The remaining notes are on the crystal's structure and ground state.", "A real form can lie above another if it is made at high pressure or temperature. DFT can also misrank two forms, as r²SCAN puts rutile above anatase, and hcp Co above bcc."], "caution": "Some of these results are doubtful; see the notes after them.", "values": {"unscreened_plasma_energy_of_free_electrons_eV": null, "polarisation_of_plasmon_and_onset": "none, as they are those of the mean ε", "lowest_plasmon_eV": null, "interband_onset_eV": 0.61, "reflectance_percent": {"450 nm": 45, "550 nm": 42, "633 nm": 40, "650 nm": 40}, "permittivity_at_633_nm": {"ε1": 20, "ε2": 2.3}, "interband_ε2": {"0.5 eV": 0.15, "0.75 eV": 2.4, "1 eV": 3.2, "1.25 eV": 2.6, "1.5 eV": 2.3, "2 eV": 2.5, "3 eV": 13, "5 eV": 20}, "colour_CIELAB": {"L*": 71, "a*": 0, "b*": -4, "C*": 4}, "sunlight_absorbed_by_an_opaque_piece_percent": 60, "daylight_through_a_10_nm_film_percent": 37, "width_of_hyperbolic_range_eV": 0.0, "absorption_of_a_small_sphere_in_water_um2_per_um3": {"400 to 700 nm": 2.4, "700 to 1350 nm": 0.84}, "mean_interband_ε2_from_800_to_2500_nm": 2.4}, "structure": {"cell": {"a": 8.643, "b": 2.997, "c": 7.485, "beta": 118.93}, "sites": [["Os", "4i", 0.1552, 0, 0.2022], ["Si", "4i", 0.1421, 0, 0.5282], ["Si", "4i", 0.394, 0, 0.101]], "relaxed_in": "r²SCAN", "starting_structure": "a calculated one from the Materials Project"}, "ground_state": {"method": "r²SCAN", "program": "dft", "energy_above_hull_meV_per_atom": 72, "magnetic_order": "none"}, "notes_on_the_results": {"notes": ["In this method it is a semimetal, whose few free carriers depend on how the Fermi level is smeared. Their plasma energy comes out about 1.1 eV (1.5 along c, 0.9 along b and 0.7 perpendicular to the bc plane), which is too rough to count as a value, and the plasmon gets none either.", "Up to 8 eV, the mean ε₂ of the transitions between bands has local peaks of 3.4 at 1.0 eV and 21 at 4.8 eV. It first reaches 1 at 0.61 eV.", "At 633 nm, depending on the polarisation, the reflectance runs from 38 to 42%, a contrast of 4 points.", "The absorption of a small sphere of it in water has no strong, clear peak between 0.5 and 5 eV, but rises to 22 μm² per μm³ by 5 eV. The sphere's plasmon needs ε₁ near −3.5 and a small ε₂.", "From 5.88 eV to 6.36 eV, ε₁ is negative for one polarisation and positive for another, and that is the widest of several such stretches. But to count as hyperbolic it has to be larger in size than ε₂ in both, and no such range is 0.05 eV wide. Within that stretch it comes nearest at 6.12 eV, where ε is −1.4 + 15i at 22° from c and 2.9 + 22i along b.", "The remaining notes are on the crystal's structure and ground state.", "The crystal lies 72 meV per atom above another structure of this formula, one from the Materials Project in space group Cmce.", "The ground state's bands, in r²SCAN, touch or overlap only slightly, and that functional can close a real gap."]}, "run_times": {"this_property": ["r²SCAN single point with independent-particle optics (6 atoms, 800 k-points, 62 bands, k·p interpolation between the k-points): 48 s on 4 vCPUs (AMD EPYC)."]}}